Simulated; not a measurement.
{"formula": "GeV4S8", "space_group": "I-4m2", "property": "magnetic ground state among collinear orders", "method": {"name": "r²SCAN", "program": "dft", "known_error": "On insulators without a U in our tests, it told rightly whether a magnet has a net moment or is an antiferromagnet in 124 of 135, missed measured ordered moments by 0.4 μB on average, and gave an order to 9 of 22 that really have none. Its competing phases and elements may have used one too. Put on one zero, their energies agreed within 0.13 meV per atom in nine of ten, but about one magnetic run in fifty ended in another state."}, "notes": ["The moments are spins alone, and a site's is that within a sphere whose radius is about 0.4 of its atom's shortest bond.", "A label such as S1 counts that element's sites, in the structure's order."], "caution": "Some of these results are doubtful; see the notes after them.", "values": {"magnetic_order": "antiferromagnetic", "kind_of_order_is_decided_in_this_method": true, "net_moment_μB_per_formula_unit": 0.0, "site_moments_μB": {"V": [1.38, -1.38], "S1": [0.05, -0.05], "S2": [0.03, -0.03]}, "list_of_orders": [{"order": "the ground state's order (spins opposed in half of the V–V pairs at 2.97 Å, all at 3.00 Å, none at 3.95 Å, half at 6.01 Å and all at 6.04 Å)", "energy_meV_per_magnetic_atom": -66}, {"order": "spins opposed in half of the V–V pairs at 2.97 Å, all at 3.00 Å, 2/3 at 3.95 Å, half at 6.01 Å and none at 6.04 Å", "energy_meV_per_magnetic_atom": -64}, {"order": "spins opposed in half of the V–V pairs at 2.97 Å, all at 3.00 Å, 2/3 at 3.95 Å, 3/4 at 6.01 Å and half at 6.04 Å", "energy_meV_per_magnetic_atom": -56}, {"order": "spins opposed in all of the V–V pairs at 2.97 Å, none at 3.00 Å, none at 3.95 Å, all at 6.01 Å and none at 6.04 Å", "energy_meV_per_magnetic_atom": -46}, {"order": "parallel spins", "energy_meV_per_magnetic_atom": 0}]}, "structure": {"cell": {"a": 6.895, "c": 9.88}, "sites": [["Ge", "2a", 0, 0, 0], ["V", "8i", 0.2123, 0, 0.3899], ["S", "8i", 0.2524, 0, 0.6258], ["S", "8i", 0.2677, 0, 0.1344]], "relaxed_in": "r²SCAN", "starting_structure": "a calculated one from the Materials Project"}, "ground_state": {"method": "r²SCAN", "program": "dft", "energy_above_hull_meV_per_atom": 4}, "notes_on_the_results": {"notes": ["By their coarse meshes of k-points, the list's energies can be several meV off.", "The crystal's structure is within 0.1 Å of space group F-43m.", "The crystal's relaxation began in space group Imm2 with 13 atoms in the primitive cell, and didn't keep that symmetry, though it ended within 0.03 Å of some that it had lacked.", "Spins are parallel out to 2.93 Å, and opposed in all of the V–V pairs at 3.00 Å and in none at 3.94 Å. The spins form (001) layers 2.2 to 2.8 Å apart, two up and two down.", "This is the lowest state found from 20 collinear starts. The list's distances and energies, per V, are from rougher runs with fewer k-points, on one structure close to the final one. With the two compared states relaxed and with the full k-points, this state lies 41 meV per V below parallel spins. The list leaves out further states, from −37 up.", "The starting and relaxed structures are both distorted forms of one more symmetric crystal, but about different axes of it. The given structure, and any values by direction, are those of one domain of that distortion. A mixture of domains, or warmth, could average the distortion out.", "Calculated moments can open a gap as narrow as this crystal's in one that is really a metal, as r²SCAN's do in TaSe₂, though a real gap may also be wider."]}}